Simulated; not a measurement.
{"formula": "CaMg(TeO3)2", "space_group": "C2/c", "property": "large polarons", "method": {"name": "r²SCAN, by Fröhlich's model and Feynman's solution of it, from the band masses, the Born charges and the vibrations at Γ", "program": "dft", "known_error": "In our tests on six simple semiconductors and halides, the electrons' coupling lay within 20% of the value that follows from measurements in five (listed by Devreese, arXiv:cond-mat/0004497) and was half of it in CuCl (whose measured phonon we took from memory), and holes, edges of d or f bands and compounds of Pb, Bi or Po weren't tested."}, "notes": ["Spin–orbit coupling is left out. Where an edge is made of the levels of Te, other than s levels, it can change that carrier's mass severalfold, and the other values change with the mass.", "Masses are in electron masses, at the polar phonons' energy from each band edge, and α is the Fröhlich coupling. The model leaves out short-range forces, which can trap a carrier whatever its α.", "Here k is in the reciprocal vectors of the cell that is given.", "The remaining notes are on the crystal's structure and ground state.", "The gap in r²SCAN is typically 20 to 30% too narrow, by our tests."], "values": {"electron_frohlich_coupling": 5.38, "electron_polaron_binding_meV": 268, "electron_polaron_mass_m_e": null, "hole_frohlich_coupling": 4.91, "hole_polaron_binding_meV": 245, "hole_polaron_mass_m_e": 8.6, "mean_longitudinal_polar_phonon_meV": 46}, "structure": {"cell": {"a": 10.195, "b": 10.323, "c": 7.005, "beta": 116.17}, "sites": [["Ca", "4e", 0, 0.0597, 0.25], ["Mg", "4e", 0, 0.7418, 0.25], ["Te", "8f", 0.1951, 0.3622, 0.2709], ["O", "8f", 0.099, 0.1207, 0.6469], ["O", "8f", 0.1288, 0.367, 0.9789], ["O", "8f", 0.1912, 0.1829, 0.301]], "relaxed_in": "r²SCAN", "starting_structure": "a calculated one from the Alexandria database"}, "ground_state": {"method": "r²SCAN", "program": "dft", "energy_above_hull_meV_per_atom": 95, "magnetic_order": "none"}, "notes_on_the_results": {"notes": ["ε∞ is 3.25 and ε₀ is 8.67, and 1/ε∞ − 1/ε₀, as a mean over directions, is 0.187. The longitudinal polar modes that screen most lie between 20 and 104 meV. One mean stands for them only roughly.", "Electrons, at the zone-boundary point k = (0, 1, 0): the conductivity mass is 1.9, and α uses ⟨√m⟩² = 2.3. Summed over the polar modes, α is 5.38, and with a mean phonon of 46 meV the length √(ħ/2mω) is 6.0 Å. The polaron is bound by 268 meV, and its mass is 22. With the band's anisotropy, the coupling adds to the polaron's mass, to first order, as α = 7.56 would in a round band. By direction and band, the masses run from about 0.89 to 56 or more, so one mass stands for them only roughly. The polaron's mass counts as no value, since at so strong a coupling it rises steeply with any error in α, and the carrier may trap itself. The conductivity mass and the polaron's mass are unsure, since they depend on how the band is interpolated and averaged between the calculated directions.", "Holes, at Γ: the conductivity mass is 2.1, and α uses ⟨√m⟩² = 2.1. Summed over the polar modes, α is 4.91, and with a mean phonon of 46 meV the length √(ħ/2mω) is 6.3 Å. The polaron is bound by 245 meV, and its mass is 8.6. With the band's anisotropy, the coupling adds to the polaron's mass, to first order, as α = 5.44 would in a round band. Another valley at a point near k = (0.82, 0, −0.34), 0.14 eV further from the gap, is left out.", "Each band within 0.12 eV of an edge is calculated out to 0.4 Å⁻¹ from it, and interpolated smoothly between the calculated directions. The conductivity mass is from the carriers' mean squared speed in those bands, by Boltzmann's weights. Their kT is set to two fifths of the phonons' energy, so that a parabolic band's current would be carried at that energy.", "For the coupling and the range of masses, a band is taken as a parabola in each direction, which understates α and the polaron's mass where it flattens further out. Where it doesn't reach the phonons' energy, the parabola is fitted where it comes nearest to that, and is rough. In the coupling, a split-off band counts by its Boltzmann factor at 300 K, or is left out if it's over 0.04 eV away and flat in some direction. A polaron's mass is the conductivity mass times the factor that Feynman's whole solution gives for the ellipsoid that best fits its band."]}, "run_times": {"this_property": ["r²SCAN DFPT Γ-point phonons, permittivity and Born charges with their ground state (20 atoms, 36 k-points, further k-points of its own for the field's response): 60 s on 16 vCPUs (Intel Xeon).", "r²SCAN single point with band energies, 2 runs (20 atoms, 36 k-points, bands at 105 k-points): 19 to 24 s each on 16 vCPUs (Intel Xeon).", "r²SCAN single point with band energies, 3 runs (20 atoms, 36 k-points): from 16 s to 20 s (both of those: bands at 11 k-points) on 4 vCPUs (Intel Xeon), summing to 54 s.", "Together these used 31 vCPU-minutes."]}}